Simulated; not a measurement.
{"formula": "CrTaO4", "space_group": "C2/m", "property": "altermagnetism and spin splitting", "method": {"name": "r²SCAN+U (U = 1 eV on Cr)", "program": "dft", "known_error": "Its classing of a given order agreed with a second analysis for all 137 antiferromagnets in our tests, so it is as sure as the calculated order and structure."}, "notes": ["These values belong to the calculated collinear order, which may well not be the real one, and another order would have others.", "The values leave out spin–orbit coupling.", "The remaining notes are on the crystal's structure and ground state.", "In our tests on oxides, the gap in r²SCAN with a U missed measured ones by 0.5 eV on average, and was about as often too wide as too narrow.", "r²SCAN+U can choose the wrong magnetic order, or give one to a crystal that really has none."], "caution": "The crystal's structure or ground state is in some doubt; see the notes after the results.", "values": {"is_altermagnet": false, "largest_spin_moment_within_a_sphere_μB": 2.38}, "structure": {"cell": {"a": 12.336, "b": 3.877, "c": 6.581, "beta": 107.75}, "sites": [["Cr", "4i", 0.2034, 0, 0.3179], ["Ta", "4i", 0.1053, 0, 0.7269], ["O", "4i", 0.0552, 0, 0.3656], ["O", "4i", 0.1423, 0, 0.0137], ["O", "4i", 0.2602, 0, 0.6445], ["O", "4i", 0.364, 0, 0.301]], "relaxed_in": "r²SCAN+U (U = 1 eV on Cr)", "starting_structure": "a calculated one from the Alexandria database"}, "ground_state": {"method": "r²SCAN+U", "program": "dft", "energy_above_hull_meV_per_atom": 16, "magnetic_order": "antiferromagnetic"}, "notes_on_the_results": {"notes": ["In the calculated order, spins are parallel out to 3.88 Å, and opposed in all of the Cr–Cr pairs at 5.05 Å and in all at 5.47 Å. The real crystal's pattern can be another.", "It isn't an altermagnet, since a translation takes one spin's atoms to the other's, which makes the two spins' bands the same at every k-point. None of the orders that were searched is one.", "The remaining notes are on the crystal's structure and ground state.", "The crystal lies 16 meV per atom above another structure of this formula, one from the Materials Project in space group I4_1md."]}}